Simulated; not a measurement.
{"formula": "LiCm(CN2)2", "space_group": "P2_1/m", "property": "refractive index and optical absorption", "method": {"name": "r²SCAN by independent particles, moved to HSE06's gap, without excitons, local fields, phonons or spin–orbit coupling", "program": "dft", "known_error": "We have no test on magnets, and in our tests on 54 other crystals with direct gaps over 1.2 eV, it missed the refractive index measured below the gap by 3% on average."}, "notes": ["Spin–orbit coupling, which is left out, narrows the band gap by an estimated 0.19 eV, and may move the onsets by as much.", "The onsets share the error of HSE06's gap. We have no test on such magnets, and in our tests on four magnetic dioxides of actinides HSE06 missed the measured gap by 0.3 eV on average.", "The remaining notes are on the crystal's structure and ground state.", "Nearly all the compounds of Cm from which the hull is built are copies of like elements' compounds, so a missing competing phase is likelier than usual.", "The gap in r²SCAN is typically 20 to 30% too narrow, by our tests.", "With spin–orbit coupling a gap in r²SCAN is usually too narrow, so it needn't be nearer the real one than the gap without.", "r²SCAN can choose the wrong magnetic order, or give one to a crystal that really has none."], "structure": {"cell": {"a": 5.404, "b": 3.622, "c": 9.991, "beta": 100.88}, "sites": [["Li", "2e", 0.0852, 0.25, 0.3525], ["Cm", "2e", 0.5272, 0.25, 0.8084], ["C", "2e", 0.7136, 0.25, 0.4708], ["C", "2e", 0.9212, 0.25, 0.1088], ["N", "2e", 0.1471, 0.25, 0.1561], ["N", "2e", 0.6926, 0.25, 0.0666], ["N", "2e", 0.6955, 0.25, 0.3451], ["N", "2e", 0.745, 0.25, 0.5945]], "relaxed_in": "r²SCAN", "starting_structure": "a guess, made by putting other elements into another crystal's structure, with its cell estimated from like compounds, by learned potentials and a fit to DFT's volumes"}, "values": {"refractive_index_at_long_wavelengths": 2.08, "electronic_permittivity": 4.34, "refractive_index_at_589_nm": 2.14, "refractive_index_at_589_nm_by_polarisation": {"along b": 1.89, "at 33° from a": 2.14, "at 44° from c": 2.37}, "birefringence_at_long_wavelengths": 0.436, "birefringence_at_589_nm": 0.478, "abbe_number": 26, "onset_of_direct_absorption_at_1_per_μm_eV": 4.55, "onset_above_band_gap_eV": 0.18, "onset_of_direct_absorption_at_10_per_μm_eV": 4.65, "direct_absorption_at_589_nm_per_μm": 0, "efficiency_of_an_ideal_solar_cell_0.5_μm_thick_by_direct_absorption_percent": 0.0}, "ground_state": {"method": "r²SCAN", "program": "dft", "energy_above_hull_meV_per_atom": 6, "magnetic_order": "antiferromagnetic"}, "notes_on_the_results": {"notes": ["Every transition is moved up by 1.09 eV, which makes the least direct gap 4.46 eV, as in HSE06. The band gap in HSE06 is 4.37 eV, and without phonons nothing is absorbed between the two.", "The transition across r²SCAN's least direct gap is forbidden or nearly so: its Kane energy 2|p|²/m is under 0.01 eV. The first transition at that point whose mean Kane energy is 1 eV or more lies 1.36 eV higher.", "The polarisations' onsets lie close together: their spread, from where one reaches 1 per μm to where all do, is 0.04 eV.", "Up to 11 eV, the mean ε₂, smoothed by 0.1 eV, has a peak of 6.4 at 7.7 eV.", "In a magnet one shift for all transitions is crude, and those within an ion's own shell, which colour many such crystals, are missing. Local fields, which are strong in a molecule or a molecular ion, would lower the index most along its bonds, and can halve the birefringence. If p, d or f levels of Cm form a band edge, spin–orbit coupling mixes them, which can brighten a weak or forbidden transition, though not one that parity forbids. r²SCAN misplaces the f levels of Cm, so the transitions from or to them are unreliable."]}, "run_times": {"this_property": ["HSE06 single point with band energies (32 atoms, 16 k-points, bands at 8 k-points, spin-polarised): 4.6 min on 16 vCPUs (AMD EPYC).", "r²SCAN single point with independent-particle optics, 2 runs (32 atoms, 96 k-points, spin-polarised): 31 s (1 k-point for the optics, 96 empty bands) and 26 min (135 empty bands, k·p interpolation between the k-points) on 16 vCPUs (AMD EPYC).", "Together these used 8.3 vCPU-hours."]}}